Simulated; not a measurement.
{"property": "XPS core-level shifts at a defect", "host": "wurtzite ZnO", "formula": "ZnO", "space_group": "P6_3mc", "defect": "Ir on a site of Zn", "symbol": "Ir_Zn(+3)", "charge": 3, "series": ["Core-level shifts of the host's atoms around a guest on a site of Zn in wurtzite ZnO"], "method": "Every value is calculated by DFT, and not measured, in the plane-wave PAW program VASP 6.6.1. The cell has 140 sites, on a lattice from r²SCAN in our DFT code, with one mean-value k-point, a cutoff of 410 eV, a finer grid for the density than usual and the PAW files Ir, O and Zn. The start is the lowest state of this charge in an earlier search of many sites, shapes and spins, in r²SCAN and HSE06. Its relaxation is in the meta-GGA r²SCAN, as a closed shell. That state's bonds, charges and core levels are used to choose at most three atoms, within 5.5 Å of the defect. On that structure, r²SCAN, the screened hybrid HSE06 and the GGA PBEsol give each one's binding energy as the difference of two total energies (ΔSCF), without and with a whole core hole. Its electron leaves the cell, the valence electrons relax, and the atoms and the other core electrons are held. The hole has no spin, and there is no spin–orbit coupling. Such an energy holds a constant of the PAW file, so only its shift is given, from a reference in the same supercell. Our own code aligns each cell with the perfect one by its far atoms' core levels, and takes out the potential of a charged defect's images, as Kumagai and Oba's point charges (Phys. Rev. B 89, 195205) in the crystal's calculated static permittivity. Bader charges are from critic2, with the smooth valence density summed in the whole density's basins, so they can differ from all-electron ones. The warm-ups start from neutral atoms' density, which in a charged cell draws a harmless warning from VASP's mixer (BRMIX).", "definitions": "A positive shift is to a higher binding energy. It's that between two peaks of one sample, with one Fermi level, in the limit of few defects. A defect that moves the Fermi level also moves all the peaks together, which isn't counted. A charged defect's own potential is counted, with no screening by free carriers or by a nearby defect of the other sign. The initial-state part is from the Kohn–Sham core level in the ground state, and the screening part is the rest, which is negative where the electrons screen the hole better than at the reference. The final state is the one that an SCF with a closed shell reached, and there are no satellites, widths or intensities. Few atoms lie beside a dilute defect, so a shift doesn't show that its peak could be seen. A small v is a vacancy.", "lab_check": "This method missed its lab check, whose mark was a mean miss of 25%. On 36 shifts of a host's atom with one or two known bonds changed, r²SCAN's mean miss was 0.63 eV, or 56% of the measured shifts' mean size (59% in HSE06 and 52% in PBEsol). Of the 34 that were measured at 0.3 eV or more, it gave 33 the right sign and 1 almost no shift, but it gave the smaller shift of Si–H in silicon the wrong sign. All are lines of O, C, Si, Ge or As, so no metal's line was checked, and none was measured at a lone defect in a bulk crystal. They are of the same bond at a surface, at an interface or in a film, where its strain, screening and charge differ. Our shift was too large in 13 of the 14 where our defect was charged (mostly O–H), and too small in 15 of the 22 where it was neutral. On 6 shifts between two forms of a guest, mostly in heavily doped or implanted samples, r²SCAN's mean miss was 2.55 eV (89%), with every sign right. Most of that miss is from two shifts in SiO₂ between forms of opposite charge, which it made about 2.5 times too large.", "known_error": "In our tests in r²SCAN, a cell about twice as large moved 35 shifts at 16 charged defects by a mean 0.02 eV (1.5% of their mean size) and at most 0.08, and 12 shifts at 6 neutral ones by a mean 0.04 eV (6%) and at most 0.15, at a deep defect in silicon. A cutoff of 600 eV with harder PAW files for the light elements moved 20 shifts by a mean 0.01 eV (0.7%). Like atoms' core levels in the perfect cells differ by up to 0.04 eV, and mostly by under 0.01, so a shift of under 0.1 eV means little. Searching 47 defects again, with three times the random moves, found a state that was over 0.1 eV lower at 5 of their 154 stable charges (3%), all in oxides.", "notes": ["Ir's own line isn't given, as this defect is the reference for Ir's other forms in this crystal."], "lines": [{"line": "O 1s", "atom": "O2", "which": "the O whose bonds the defect changes most, or one of several such, which is on or near a site of its own, 1.9 Å from the nearest part of the defect", "neighbours_in_r²SCAN": "1 Ir at 1.88 Å and 3 Zn at 2.11 to 2.18 Å", "Bader_charge_in_r²SCAN_e": -1.0, "against": "the line of O in the perfect crystal", "note": "With the hole the lowest empty level lies only 0.08 eV in r²SCAN and 0.09 eV in PBEsol above the highest filled one, at this k-point, and the far atoms feel only part of the charge that they do of a hole in the perfect crystal (57% in r²SCAN and 58% in PBEsol). So some charge may have fallen towards that hole, or another final state may lie close by, and this shift is less sure.", "shift_eV": {"r²SCAN": 2.42, "HSE06": 2.82, "PBEsol": 2.27}, "agreement_between_methods": "The three methods agree on the sign. They span 0.55 eV, or 22% of their mean size.", "parts_in_r²SCAN_eV": {"initial_state": 3.12, "screening": -0.7}, "alignment_and_images_included_in_r²SCAN_eV": 1.11, "reference_sites_in_r²SCAN": [{"neighbours": "4 Zn at 1.97 to 1.98 Å", "Bader_charge_e": -1.27}]}, {"line": "Zn 2p", "atom": "Zn17", "which": "the Zn whose bonds the defect changes most, or one of several such, which is on or near a site of its own, 5.3 Å from the nearest part of the defect", "neighbours_in_r²SCAN": "3 O at 1.90 Å", "Bader_charge_in_r²SCAN_e": 1.23, "against": "the line of Zn in the perfect crystal", "shift_eV": {"r²SCAN": 1.65, "HSE06": 1.72, "PBEsol": 1.57}, "agreement_between_methods": "The three methods agree on the sign. They span 0.15 eV, or 9% of their mean size.", "parts_in_r²SCAN_eV": {"initial_state": 1.83, "screening": -0.18}, "alignment_and_images_included_in_r²SCAN_eV": 0.99, "reference_sites_in_r²SCAN": [{"neighbours": "4 O at 1.97 to 1.98 Å", "Bader_charge_e": 1.27}]}], "structure_in_r²SCAN": {"shape": "One Ir lies 0.33 Å from a 4-fold site of Zn, with 5 O at 1.88 to 2.08 Å. Of the host's other atoms, these have drawn apart: Zn–O from 1.98 to 3.27 Å.", "largest_force_eV_per_Å": 0.03, "triplet_above_the_closed_shell_at_this_structure_and_k_point_eV": 0.95, "nearest_and_most_shifted_atoms": {"columns": "atom, x, y and z (Å from the defect's middle), Bader charge (e), and initial-state shift (eV; O 1s and Zn 2p) from its own site in the perfect crystal, or for one of the defect's own atoms from its reference", "rows": ["Ir1 0.000 0.000 0.000 +1.75 –", "O2 -1.612 0.943 -0.184 -1.00 +3.12", "O3 1.613 0.944 -0.188 -1.00 +3.11", "O4 -0.001 -1.869 -0.196 -1.00 +3.11", "O5 0.000 0.002 2.059 -1.13 +1.93", "O6 -0.001 0.002 -2.084 -1.15 +2.03", "Zn7 1.704 0.993 -2.365 +1.27 +1.63", "Zn8 -1.705 0.993 -2.364 +1.27 +1.64", "Zn9 -0.001 -1.968 -2.376 +1.27 +1.64", "Zn10 3.375 -0.062 0.396 +1.29 +1.56", "Zn11 1.740 -2.891 0.405 +1.29 +1.55", "Zn12 -1.743 -2.891 0.404 +1.29 +1.55", "Zn13 -3.377 -0.063 0.396 +1.29 +1.57", "Zn14 1.630 2.972 0.420 +1.28 +1.56", "Zn15 -1.631 2.972 0.421 +1.28 +1.56", "Zn16 -1.611 0.937 2.898 +1.29 +1.14", "Zn17 -0.001 0.003 -5.349 +1.23 +1.83"]}, "primitive_cell_Å": ["3.2354 0.0000 0.0000", "-1.6177 2.8020 0.0000", "0.0000 0.0000 5.2115"], "supercell_matrix": [[2, 4, -1], [1, -3, -1], [-4, -3, -1]], "nearest_image_Å": 12.4}, "run_times": ["r²SCAN relaxation in VASP, with core levels and a triplet's single point (140 atoms): 1,329 s on 16 vCPUs (AMD EPYC).", "r²SCAN relaxation of the perfect cell in VASP, with core levels (140 atoms): 606 s on 16 vCPUs (AMD EPYC).", "r²SCAN single point in VASP, and its Bader charges in critic2, 2 runs (140 atoms): 495 to 525 s each on 16 vCPUs (AMD EPYC).", "r²SCAN single points without a core hole and with each, in VASP, from a semilocal warm-up, 3 runs (140 atoms): 648 to 1,703 s each on 16 vCPUs (AMD EPYC).", "HSE06 single point without a core hole, in VASP, from a semilocal warm-up, 2 runs (140 atoms): 999 to 1,309 s each on 16 vCPUs (AMD EPYC, Intel Xeon).", "HSE06 single point with a core hole, in VASP, from a semilocal warm-up, 4 runs (140 atoms): 1,057 to 1,997 s each on 16 vCPUs (AMD EPYC, Intel Xeon).", "PBEsol single points without a core hole and with each, in VASP, from a semilocal warm-up, 3 runs (140 atoms): 512 to 1,123 s each on 16 vCPUs (AMD EPYC).", "PBEsol single point without a core hole, in VASP, from a semilocal warm-up (140 atoms): 241 s on 16 vCPUs (AMD EPYC)."]}